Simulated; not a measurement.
{"formula": "BaCeCl4", "space_group": "C2/c", "property": "effective masses", "method": {"name": "r²SCAN+U without spin–orbit coupling or phonons, as the bare bands' conductivity masses, averaged over each edge's carriers at 300 K", "program": "The DFT code and BoltzTraP2 26.3.1", "known_error": "Our tests don't cover masses that fail their checks, or that are from a gap under 0.1 eV."}, "notes": ["Values are capped at 50 mₑ. A heavier mass is only rough, and the interpolation's noise can make it far too light.", "These masses can depend strongly on the U, and with the same U two codes differed by a quarter in one of our tests. Real carriers in such a crystal may hop as small polarons, which are left out.", "The remaining notes are on the crystal's structure and ground state.", "In our tests on UO₂, CeO₂ and CeF₃, the gap in r²SCAN+U was about 1 to 3 eV too narrow (against the measured gaps in Chen and Kaltsoyannis, J. Phys. Chem. C 126, 11426, 2022; Lukens et al., Chemical Science, 2023; and Itoh et al., Journal of Luminescence, 2009).", "r²SCAN+U can choose the wrong magnetic order, or give one to a crystal that really has none."], "caution": "Some of these results are doubtful; see the notes after them.", "values": {"electron_mass_mₑ": null, "hole_mass_mₑ": null}, "structure": {"cell": {"a": 9.414, "b": 13.418, "c": 6.877, "beta": 123.43}, "sites": [["Ba", "4e", 0, 0.1372, 0.25], ["Ce", "4e", 0, 0.5051, 0.25], ["Cl", "8f", 0.1134, 0.3281, 0.5724], ["Cl", "8f", 0.2041, 0.0583, 0.7693]], "relaxed_in": "r²SCAN+U (U = 1 eV on Ce)", "starting_structure": "a calculated one from the Alexandria database"}, "ground_state": {"method": "r²SCAN+U", "program": "dft", "energy_above_hull_meV_per_atom": 16, "magnetic_order": "antiferromagnetic", "kind_of_order_is_decided_in_this_method": false}, "notes_on_the_results": {"notes": ["Carrier masses, by BoltzTraP2 on the DFT code's bands in r²SCAN+U without spin–orbit coupling, whose gap is 0.08 eV. They are averaged over the carriers in all of a band edge's valleys at 300 K, with one relaxation time. The figures in these notes are only a guide, and aren't given as values.", "Electrons: 8.49 mₑ along c, 510 normal to the bc plane and 3400 along b, with a harmonic mean of 25.0. Their density-of-states mass, with all bands and valleys, is 13.0 mₑ. At the edge's own wavevector, the next band of its spin lies 0.77 eV higher. Among the states within 0.1 eV of the edge, that vertical distance falls to about 0.36 eV.", "Holes: 0.38 mₑ along c, 190 normal to the bc plane and 450 along b, with a harmonic mean of 1.13. Their density-of-states mass, with all bands and valleys, is 6.37 mₑ. At the edge's own wavevector, the next band of its spin lies 1.09 eV lower. Among the states within 0.1 eV of the edge, that vertical distance falls to about 0.89 eV.", "The magnetic cell is twice as large as the crystal's primitive cell. That folds the bands, so the next band can be the same one, brought from another wavevector.", "With a gap under 0.1 eV the masses are unsure, since a slight error in the levels could close it, or change a light mass greatly.", "The remaining notes are on the crystal's structure and ground state.", "Two compounds that might be among its lowest competing phases, Ba₉Ce₆Cl₃₄ (structure by analogy, space group I4/m, with 49 atoms in its primitive cell) and Ba₈Ce₇Cl₃₄ (structure by analogy, space group I4/m, with 49 atoms in its primitive cell), went uncalculated, so the energy above the hull may be too low.", "The lowest calculated mixture of competing phases rests on the fitted energy of Ce, with which that metal's compounds are usually off by 0.1 eV for each of its atoms, and seldom by over 0.3. Alloys and other metal-rich compounds of Ce are left out in r²SCAN+U, and one of them might lower the mixture.", "The magnetic order is undecided, since the lowest states are too close to rank with confidence."]}, "run_times": {"this_property": ["r²SCAN+U single point with band energies, 5 runs (24 atoms, 144 k-points, spin-polarised): from 2.4 min (bands at 46 k-points) to 15 min (bands at 320 k-points) on 16 vCPUs, summing to 47 min.", "BoltzTraP2, band interpolation and Boltzmann transport (24 atoms, 6 bands, 575 irreducible k-points): 6 s on 4 vCPUs (AMD EPYC).", "Together these used 12 vCPU-hours."]}}